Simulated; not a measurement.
{"formula": "Ti2Rh3Ir3", "space_group": "Pmmm", "property": "orbital make-up of the electronic states", "method": {"name": "r²SCAN, with Löwdin's projections of the states", "program": "our DFT code", "known_error": "In our tests on 61 crystals, our DFT code and VASP agreed within 0.05 eV on a centre and 1 point on a share nine times in ten, but another choice of orbitals often changes a share by 10 to 60% of itself, and typically moves a centre by 0.1 eV, or by 0.3 for an early metal's d and 0.7 for a metal's p."}, "notes": ["Our DFT code projects the states on free atoms' orbitals, made orthogonal by Löwdin's method, and our own script averages over energy, so counts and shares are approximate.", "A shell's centre is the mean energy of the middle 80% of its filled states, over all its element's atoms, and its marks are the means around their 10% and 90% points. Its count includes its share of the bonds, so a formally empty shell has one too.", "Energies are from the Fermi level, and states are counted down to −12 eV, or −17 for Ti 3d. A shell may have gaps between its marks, so its centre is a mean and needn't be a level. Weight in a distant band can pull a mark far out, and the centre too.", "Densities of states are of both spins, and are converged to about 5%, except beside narrow peaks and in dips. Those at the Fermi level are averaged over about 0.1 eV, so beside a steep edge they take in its tail.", "The rest of the states lies in shells that aren't named, such as most elements' outer s, or in no orbital, as between the atoms. Most metals' empty p shells aren't projected on, so their neighbours' counts and shares take in part of that weight.", "These states are calculated without spin–orbit coupling, which would split Ir 5d."], "values": {"filled_shells": {"Ti 3d": {"electrons_per_atom": 2.8, "centre_eV": -2.48, "lower_mark_eV": -5.3, "upper_mark_eV": -0.4}, "Rh 4d": {"electrons_per_atom": 8.2, "centre_eV": -2.92, "lower_mark_eV": -5.2, "upper_mark_eV": -0.8}, "Ir 5d": {"electrons_per_atom": 7.9, "centre_eV": -3.21, "lower_mark_eV": -5.5, "upper_mark_eV": -0.8}}, "states_at_the_fermi_level_per_eV_per_atom": 0.71, "mean_states_per_eV_per_atom_in_ranges_from_the_fermi_level": {"−1.5 to 0 eV": 1.16, "−0.3 to 0 eV": 1.04, "0 to 0.3 eV": 0.58, "0 to 1.5 eV": 0.48}, "shares_at_the_fermi_level_percent": {"Ir 5d": 35, "Rh 4d": 30, "Ti 3d": 18, "the rest": 17}, "states_at_the_fermi_level_per_eV_per_atom_of_its_element": {"Ti 3d": 0.52, "Rh 4d": 0.57, "Ir 5d": 0.66}}, "structure": {"cell": {"a": 3.833, "b": 3.834, "c": 7.681}, "sites": [["Ti", "2q", 0, 0, 0.2499], ["Rh", "1b", 0.5, 0, 0], ["Rh", "1d", 0.5, 0, 0.5], ["Rh", "1e", 0, 0.5, 0], ["Ir", "1g", 0, 0.5, 0.5], ["Ir", "2t", 0.5, 0.5, 0.25]], "relaxed_in": "r²SCAN", "starting_structure": "a calculated one from the Open Quantum Materials Database"}, "ground_state": {"method": "r²SCAN", "program": "our DFT code", "energy_above_hull_meV_per_atom": 1, "magnetic_order": "none"}, "notes_on_the_results": {"notes": ["Within 1.5 eV of the Fermi level the density of states, per eV and atom and averaged over about 0.1 eV, is highest (1.64) at −1.10 eV. Within 1.5 eV of the Fermi level it is lowest (0.35) at +1.40 eV."]}, "run_times": {"this_property": ["Our DFT code, r²SCAN single point with density of states (8 atoms, 405 k-points, 2,601-point k-mesh for the density of states): 21 s on 16 vCPUs (AMD EPYC)."]}}